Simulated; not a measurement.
{"formula": "Ba2B2O5", "space_group": "P2_1/c", "property": "electric field gradients and quadrupole couplings", "method": {"name": "r²SCAN", "program": "dft", "known_error": "In our tests on 74 crystals, 83 quadrupole couplings of various elements lay typically 10% from the measured ones, and within 25% four times in five, though small ones can be far off."}, "notes": ["The gradients are for atoms at rest. Vzz is the tensor's principal value of largest size. A coupling is the size of eQVzz/h, for the isotope's tabulated quadrupole moment Q (Stone, IAEA, INDC(NDS)-0833, 2021). A site's number counts its element's sites in the structure's order.", "The remaining notes are on the crystal's structure and ground state.", "The gap in r²SCAN is typically 20 to 30% too narrow, by our tests."], "caution": "Some of these results are doubtful; see the notes after them.", "values": {"sites": {"Ba1": {"Vzz_1e21_V_per_m2": 10.0, "asymmetry": 0.27, "isotope": "137Ba", "quadrupole_coupling_size_MHz": 57.1, "highest_NQR_line_MHz": 28.9}, "Ba2": {"Vzz_1e21_V_per_m2": 9.45, "asymmetry": 0.9, "isotope": "137Ba", "quadrupole_coupling_size_MHz": 53.9, "highest_NQR_line_MHz": 30.4}, "B1": {"Vzz_1e21_V_per_m2": 2.52, "asymmetry": 0.64, "Vzz_axis": "at 89° to its shortest bond (to O)", "isotope": "11B", "quadrupole_coupling_size_MHz": 2.47, "highest_NQR_line_MHz": 1.32}, "B2": {"Vzz_1e21_V_per_m2": 2.55, "asymmetry": 0.52, "Vzz_axis": "at 89° to its shortest bond (to O)", "isotope": "11B", "quadrupole_coupling_size_MHz": 2.51, "highest_NQR_line_MHz": 1.31}, "O1": {"Vzz_1e21_V_per_m2": -6.43, "asymmetry": 0.48, "isotope": "17O", "quadrupole_coupling_size_MHz": 3.98, "highest_NQR_line_MHz": 1.15}, "O2": {"Vzz_1e21_V_per_m2": -6.26, "asymmetry": 0.57, "isotope": "17O", "quadrupole_coupling_size_MHz": 3.88, "highest_NQR_line_MHz": 1.1}, "O3": {"Vzz_1e21_V_per_m2": 8.63, "asymmetry": 0.59, "isotope": "17O", "quadrupole_coupling_size_MHz": 5.34, "highest_NQR_line_MHz": 1.51}, "O4": {"Vzz_1e21_V_per_m2": -6.27, "asymmetry": 0.37, "isotope": "17O", "quadrupole_coupling_size_MHz": 3.88, "highest_NQR_line_MHz": 1.14}, "O5": {"Vzz_1e21_V_per_m2": -6.01, "asymmetry": 0.42, "isotope": "17O", "quadrupole_coupling_size_MHz": 3.72, "highest_NQR_line_MHz": 1.08}}}, "structure": {"cell": {"a": 8.467, "b": 5.517, "c": 12.229, "beta": 92.04}, "sites": [["Ba", "4e", 0.1164, 0.0337, 0.3661], ["Ba", "4e", 0.3793, 0.5761, 0.1531], ["B", "4e", 0.1604, 0.0334, 0.079], ["B", "4e", 0.3354, 0.5598, 0.4048], ["O", "4e", 0.1056, 0.6103, 0.6598], ["O", "4e", 0.1483, 0.2222, 0.5731], ["O", "4e", 0.2433, 0.6033, 0.4982], ["O", "4e", 0.3555, 0.1615, 0.8603], ["O", "4e", 0.3904, 0.7329, 0.8586]], "relaxed_in": "r²SCAN", "starting_structure": "a calculated one from the Materials Project"}, "ground_state": {"method": "r²SCAN", "program": "dft", "energy_above_hull_meV_per_atom": 4, "magnetic_order": "none"}, "notes_on_the_results": {"notes": ["By Löwdin's projections, B1's p orbital along the axis of Vzz holds 0.55 electrons, and the two across it 0.64 each on average; B2's p orbital along the axis of Vzz holds 0.55 electrons, and the two across it 0.64 each on average. These counts move charge from anions to cations, so they compare only between sites with like neighbours, and to about 0.03 electron. In our tests an imbalance of under 0.2 electron followed the gradient poorly.", "Where the asymmetry is near 1, Vzz's sign and axis say little."]}, "run_times": {"this_property": ["r²SCAN single point with electric field gradients (36 atoms, 72 k-points): 15 s on 16 vCPUs (AMD EPYC).", "r²SCAN single point (36 atoms, 72 k-points): 28 s on 16 vCPUs (AMD EPYC).", "Together these used 11 vCPU-minutes."]}}